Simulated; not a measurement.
{"formula": "Na5PS4F2", "space_group": "Amm2", "property": "Bader charges", "method": {"name": "r²SCAN, with Bader's analysis of the density", "program": "our DFT code", "known_error": "In our tests on over 100 crystals, our DFT code's and VASP's mean charges of an element differed by 0.01 e in the median, and by about 0.3 e at most, in perchlorates, where our DFT code's match a calculation with all the electrons."}, "notes": ["A Bader charge is not an oxidation state: in a salt it's usually smaller, and in an alloy it also counts how the atoms share the space.", "Our own script averages the atoms' charges, and gives any maximum of the density on a bond between two like atoms of a non-metal or metalloid to those atoms.", "The remaining notes are on the crystal's structure and ground state.", "The gap in r²SCAN is typically 20 to 30% too narrow, by our tests."], "values": {"mean_charges_e": {"Na": 0.88, "P": 1.58, "S": -1.04, "F": -0.91}, "mean_basin_volumes_Å3": {"Na": 9.4, "P": 10.3, "S": 34.7, "F": 19.4}}, "structure": {"cell": {"a": 7.273, "b": 10.63, "c": 6.154}, "sites": [["Na", "2a", 0, 0, 0], ["Na", "8f", 0.2162, 0.2144, 0.3815], ["P", "2b", 0.5, 0, 0.8698], ["S", "4c", 0.266, 0, 0.6815], ["S", "4e", 0.5, 0.1542, 0.0686], ["F", "4d", 0, 0.1957, 0.1212]], "relaxed_in": "r²SCAN", "starting_structure": "a calculated one, made by putting other elements into a structure from the Materials Project or the Crystallography Open Database and relaxing it with the learned potential PET-OMat"}, "ground_state": {"method": "r²SCAN", "program": "our DFT code", "energy_above_hull_meV_per_atom": 38, "magnetic_order": "none"}, "run_times": {"this_property": ["Our DFT code, r²SCAN single point with Bader charges (12 atoms, 180 k-points): 26 s on 4 vCPUs (Intel Xeon)."]}}